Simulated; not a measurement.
{"formula": "Sb3AsSe6", "space_group": "P2_1/m", "property": "band gap", "method": {"name": "HSE06, without phonons or spin–orbit coupling, but for the values that name the coupling", "program": "dft"}, "notes": ["HSE06's band edges were sought on its k-mesh, at points where the ground state's bands lie at or near their edges, and where its own levels pointed to a narrower gap. So a place that symmetry doesn't fix is usually taken from those bands, and is only rough.", "The change that spin–orbit coupling makes to the gap is from HSE06 made self-consistent with it.", "Coordinates of k are in the reciprocal axes of the conventional cell."], "caution": "The crystal's structure or ground state is in some doubt; see the notes after the results.", "structure": {"cell": {"a": 11.885, "b": 3.915, "c": 12.497, "beta": 106.19}, "sites": [["Sb", "2e", 0.0604, 0.25, 0.3418], ["Sb", "2e", 0.4304, 0.25, 0.8607], ["Sb", "2e", 0.645, 0.25, 0.5652], ["As", "2e", 0.8254, 0.25, 0.0534], ["Se", "2e", 0.0347, 0.25, 0.8815], ["Se", "2e", 0.2438, 0.25, 0.2669], ["Se", "2e", 0.3849, 0.25, 0.0552], ["Se", "2e", 0.4249, 0.25, 0.604], ["Se", "2e", 0.7478, 0.25, 0.2128], ["Se", "2e", 0.8666, 0.25, 0.5075]], "relaxed_in": "r²SCAN+rVV10", "starting_structure": "a calculated one from the Alexandria database"}, "values": {"band_gap_eV": 0.39, "gap_type": "indirect", "valence_top_at": "near k = (0.5, 0.16, −0.49)", "conduction_bottom_at": "near k = (0.24, 0, 0.02)", "least_direct_gap_eV": 0.56, "least_direct_gap_at": "near k = (0.28, 0, −0.01)", "band_gap_with_spin_orbit_eV": 0.37, "least_direct_gap_with_spin_orbit_eV": 0.54}, "ground_state": {"method": "r²SCAN+rVV10", "program": "dft", "energy_above_hull_meV_per_atom": 44, "band_gap_eV": 0.14, "band_gap_with_spin_orbit_eV": 0.12, "magnetic_order": "none"}, "notes_on_the_results": {"notes": ["The coupling changes the ground state's gap, and its direct gaps on average, by so little that the bands are taken not to be inverted by it.", "The remaining notes are on the crystal's structure and ground state.", "The ground state's band edges weren't searched for again with spin–orbit coupling, so its gap with that may be too wide."], "on_the_method": {"known_error": "In our tests on 27 semiconductors to which it gave under 1 eV, HSE06 missed the measured gap by 0.2 eV on average."}}, "run_times": {"this_property": ["HSE06 single point with band energies, 3 runs (20 atoms, 36 k-points): from 58 s (bands at 5 k-points) to 71 s (bands at 9 k-points) on 32 vCPUs (AMD EPYC), summing to 3.2 min.", "HSE06 single point with band energies, 6 runs (20 atoms): from 45 s (15 k-points, bands at 5 k-points) to 1.7 min (18 k-points, bands at 11 k-points) on 16 vCPUs (AMD EPYC), summing to 7.5 min.", "HSE06+SOC single point with band energies, 3 runs (20 atoms, 18 k-points): from 15 min (bands at 2 k-points) to 31 min (bands at 11 k-points) on 8 vCPUs (AMD EPYC), summing to 70 min.", "Together these used 13 vCPU-hours."]}}